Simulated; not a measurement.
{"step": "CH2C(O)CHC(CH)O* → CH2C(O)CHC(C)O* + H*", "face": "Mo(111)", "about": "Part of a network of reactions for the thermal atomic layer deposition of Mo on itself. The slab was cut from the crystal at rev-vdW-DF2's lattice (a = 3.149 Å), and is 9.7 Å thick, with its lowest 50% of atoms held. In rev-vdW-DF2 its surface energy is 8% above that of the lowest face that was tried, (110). In rev-vdW-DF2's tests of this slab with Cl, CO and an adatom, a finer k-mesh than the energies' moved an energy of adsorption by up to 0.03 eV (1.5%), a wider cell (where the site was the same) by 0.010 eV (0.6%), and more held layers by 0.06 eV (3.7%), where the percentages are of those energies' mean size.", "method": "Plane-wave PAW DFT in our DFT code. rev-vdW-DF2 made the structures and vibrations, from starts that learned potentials proposed, and r²SCAN+rVV10, optB88-vdW and RPBE are single points on those structures. optB88-vdW is close kin to rev-vdW-DF2, so their agreement shows little, and RPBE has no dispersion, so it binds large fragments too weakly. A star marks what is adsorbed. Each fragment is alone in its cell on a clean face, where a film that grows is crowded and rough. Energies are electronic, with no zero-point energy unless they say so. The slab is Mo84, with its lowest 42 atoms held, in a cell of 1.20 nm² by 25 Å, with a dipole correction. Its k-mesh is 2×2 shifted for structures and 3×3 shifted for energies, which are extrapolated from a Gaussian smearing of 0.2 eV. Each energy had a search for lower electronic states. rev-vdW-DF2's also tested for a magnet, and the other methods have spin only where it found one. Wavenumbers are with the slab held still, so by the reduced mass the stretch of a bond to one of its atoms is too low, by up to about half where that atom is much the lighter. Reactants and products are each at their lowest found, and apart, from runs that aren't among those timed here. Atoms count as bonded within 1.22 times the sum of their covalent radii plus 0.1 Å, and hollows of different stacking aren't told apart.", "search": "The learned potential PET-MAD began 18 scans and 40 guesses with the bonds half made, and refined the lowest, which it also tried at 24 other places. Another learned potential climbed from 32 copies of the lowest tops. DFT tried 3 of the lowest paths, and a lower one may exist. Moves between sites and conformers are taken to be faster than the step. One calculator jumped between all these structures, which is the likely cause of any warning on its trajectory's energy.", "known_errors": ["Against 15 barriers of small molecules on Ru, Rh, Ir and NiAl, derived from measurements (three are those of functionals that match molecular beams, one of them RPBE), the mean absolute error was 0.41 eV (46% of the mean size) in rev-vdW-DF2, 0.50 (55%) in r²SCAN+rVV10, 0.35 (39%) in optB88-vdW and 0.16 (18%) in RPBE. On average rev-vdW-DF2 put the 7 from the gas 0.56 eV (77%) too low, the 5 splittings on the surface 0.29 eV (31%) too low and the 3 recombinations 0.28 eV (22%) too high. In rev-vdW-DF2, 29 differences between them of over 0.2 eV (0.87 on average) were 58% off, and 86% had the right sign. So rev-vdW-DF2 missed our pass mark (0.2 eV and 25%, with differences under 50% off and 85% right in sign). RPBE met it. Trends between faces are barely tested. No measured case had a halogen, a precursor or a large ligand, or was on Mo or a silicide.", "A random 162 steps were searched again on PET-MAD alone, about three times as hard and from another seed. In rev-vdW-DF2 its top was over 0.1 eV lower (about 14% of a typical barrier) in 24, and that much higher in 11. Only 10 of the lower ones were converged saddles that lead to the products, and those were at most 0.5 eV lower.", "As a test of the program alone, VASP made r²SCAN+rVV10 single points on the same structures for 1099 steps of smaller fragments without spin. Its barriers differed from our DFT code's by a mean 0.004 eV (0.6% of their mean size), and by at most 0.03."], "outcome": "The top is a saddle that was converged on DFT's forces, with a negative curvature along its mode. DFT relaxations from its two sides gave the structures before and after it. Those could stop at 0.05 eV/Å, so either may be a shelf and no true minimum.", "top_above_the_reactants_eV": {"rev-vdW-DF2": 0.28, "r²SCAN+rVV10": 0.26, "optB88-vdW": 0.46, "RPBE": 0.54, "range": "0.28 eV, 73% of their mean size (0.20 eV without RPBE)"}, "reaction_energy_eV": {"rev-vdW-DF2": -0.79, "r²SCAN+rVV10": -0.91, "optB88-vdW": -0.64, "RPBE": -0.56, "range": "0.35 eV, 48% of their mean size (0.27 eV without RPBE)", "signs": "agree"}, "rates": {"about": "By transition-state theory, at kT/h over the highest in free energy of the top and the two sides, with no tunnelling, diffusion or count of equivalent paths. Where two fragments meet, a constant is per site, and is to be multiplied by both coverages. The adsorbate's atoms vibrate harmonically on a rigid slab, with imaginary modes and those under 50 cm⁻¹ raised to that, which understates the entropy of what is loosely bound.", "°C": [200, 300, 400], "forward": {"rev-vdW-DF2_zero_point_change_to_the_top_eV": -0.15, "rev-vdW-DF2_prefactor_over_the_top_at_300_°C_per_s": "4.0e+12", "log10_rate_constant_per_s": {"rev-vdW-DF2": [11.2, 11.5, 11.7], "r²SCAN+rVV10": [11.4, 11.6, 11.8], "optB88-vdW": [9.2, 9.9, 10.3], "RPBE": [8.3, 9.1, 9.7], "range": [3.1, 2.5, 2.1], "range_without_RPBE": [2.2, 1.7, 1.5]}}, "backward": {"rev-vdW-DF2_zero_point_change_to_the_top_eV": -0.03, "rev-vdW-DF2_prefactor_over_the_top_at_300_°C_per_s": "7.1e+12", "log10_rate_constant_per_s": {"rev-vdW-DF2": [1.8, 3.7, 5.1], "r²SCAN+rVV10": [0.7, 2.8, 4.4], "optB88-vdW": [1.4, 3.4, 4.8], "RPBE": [1.3, 3.4, 4.8], "range": [1.1, 0.9, 0.7], "range_without_RPBE": [1.1, 0.9, 0.7]}}}, "in_rev-vdW-DF2": {"apart": {"CH2C(O)CHC(CH)O*": "C to 3 Mo; C to 1 Mo (×3); O to 1 Mo (×2); C to 2 Mo", "CH2C(O)CHC(C)O*": "C to 4 Mo; C to 2 Mo (×3); O to 2 Mo; C to 1 Mo; O to 1 Mo", "H*": "H to 2 Mo"}, "along_the_path": {"before": {"eV_against_the_top_on_the_structures_mesh": -0.12, "parting_C1–H2_Å": 1.17, "bonded": "C to 4 Mo; H to 1 Mo; C to 1 Mo (×2); O to 2 Mo; C to 2 Mo (×2); O to 1 Mo"}, "top": {"eV_against_the_top_on_the_structures_mesh": 0.0, "parting_C1–H2_Å": 1.49, "bonded": "C to 4 Mo; H to 2 Mo; C to 1 Mo (×2); O to 2 Mo; C to 2 Mo (×2); O to 1 Mo"}, "after": {"eV_against_the_top_on_the_structures_mesh": -0.87, "parting_C1–H2_Å": 3.07, "bonded": "C to 4 Mo; H to 3 Mo; C to 2 Mo (×3); O to 2 Mo; C to 1 Mo; O to 1 Mo"}}, "at_the_top": {"bonds_to_the_slab_Å": {"C1–Mo(s)": [2.14, 2.15, 2.16, 2.41], "H2–Mo(s)": [1.9, 2.08], "C3–Mo(s)": [2.62], "O4–Mo(s)": [2.19, 2.25], "C5–Mo(s)": [2.29], "C7–Mo(s)": [2.42, 2.44], "C8–Mo(s)": [2.36, 2.38], "O11–Mo(s)": [1.95]}, "own_bonds_Å": {"C1–C3": 1.45, "C3–O4": 1.37, "C3–C5": 1.43, "C5–C7": 1.49, "C7–C8": 1.46, "C7–O11": 1.37}, "bader_charge_e": -2.63, "bader_charges_e": {"C1": -0.79, "C3": 0.48, "O4": -1.11, "C5": -0.2, "C7": 0.4, "C8": -0.35, "O11": -1.01}, "work_function_eV": {"clean": 4.27, "with_it": 4.28}, "d_band_centre_of_the_bonded_atoms_when_clean_eV": -0.16, "largest_move_of_a_slab_atom_Å": 0.31, "wavenumbers_cm-1": "895i 148 186 227 259 287 300 368 393 400 442 496 530 570 582 630 658 696 790 808 899 937 978 1083 1174 1197 1244 1323 1351 1362 2853 2984 2999", "structure_Å": "C1 0.00 0.00 0.46; H2 -0.23 -1.35 1.03; C3 -0.84 0.93 1.20; O4 -2.14 0.55 1.36; C5 -0.27 2.08 1.83; H6 -0.77 2.51 2.71; C7 1.22 2.17 1.71; C8 1.85 3.49 1.64; H9 2.86 3.47 2.09; H10 1.22 4.31 2.00; O11 2.00 1.12 2.10; Mo(s) -0.31 0.81 -1.50; Mo(s) 0.52 -1.77 -0.67; Mo(s) 2.11 0.40 0.29; Mo(s) -2.05 -1.20 0.04; Mo(s) -1.12 3.26 0.05; Mo(s) -2.95 1.30 -0.60; Mo(s) 1.44 2.84 -0.60; Mo(s) 3.09 4.75 0.05"}}, "run_times": ["a search for a fragment's poses with the learned potential PET-MAD (95 atoms): 981 s on 16 vCPUs (Intel Xeon).", "a search for a step's saddles with the learned potential PET-MAD (95 atoms): 637 s on 16 vCPUs (AMD EPYC).", "rev-vdW-DF2 search for a saddle and its ends in our DFT code, with the learned potential PET-MAD choosing the steps (95 atoms): 1,233 s on 16 vCPUs (AMD EPYC).", "rev-vdW-DF2 relaxation of a slab in our DFT code (84 atoms): 71 s on 16 vCPUs (Intel Xeon).", "rev-vdW-DF2 single point on a slab in our DFT code, with a search for lower electronic states, 3 runs (84 to 95 atoms): 55 to 957 s each on 16 vCPUs (AMD EPYC, Intel Xeon).", "r²SCAN+rVV10 single point on a slab in our DFT code, with a search for lower electronic states, 2 runs (84 to 95 atoms): 183 to 582 s each on 16 vCPUs (AMD EPYC, Intel Xeon).", "optB88-vdW single point on a slab in our DFT code, with a search for lower electronic states, 2 runs (84 to 95 atoms): 81 to 293 s each on 16 vCPUs (Intel Xeon).", "RPBE single point on a slab in our DFT code, with a search for lower electronic states, 2 runs (84 to 95 atoms): 108 to 168 s each on 16 vCPUs (Intel Xeon).", "searches for saddles and their ends with a learned potential, and not DFT (95 atoms): 18 s on one shared H100.", "rev-vdW-DF2 force constants of an adsorbate by finite differences in our DFT code, 2 runs (95 atoms): 623 to 849 s each on 16 vCPUs (AMD EPYC)."]}